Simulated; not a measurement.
{"formula": "NbCuGaAl", "space_group": "Pmmm", "property": "Bader charges", "method": {"name": "r²SCAN, with Bader's analysis of the density", "program": "our DFT code", "known_error": "In our tests on over 100 crystals, our DFT code's and VASP's mean charges of an element differed by 0.01 e in the median, and by about 0.3 e at most, in perchlorates, where our DFT code's match a calculation with all the electrons."}, "notes": ["A Bader charge is not an oxidation state: in a salt it's usually smaller, and in an alloy it also counts how the atoms share the space.", "Our own script averages the atoms' charges, and gives any maximum of the density on a bond between two like atoms of a non-metal or metalloid to those atoms.", "Electrons between the atoms, as in an electride, count as an atom's unless the density has a maximum there."], "structure": {"cell": {"a": 3.776, "b": 3.914, "c": 3.971}, "sites": [["Nb", "1a", 0, 0, 0], ["Cu", "1g", 0, 0.5, 0.5], ["Ga", "1f", 0.5, 0.5, 0], ["Al", "1d", 0.5, 0, 0.5]], "relaxed_in": "r²SCAN", "starting_structure": "a calculated one from the Alexandria database"}, "values": {"mean_charges_e": {"Nb": 0.38, "Cu": -0.66, "Ga": -0.56, "Al": 0.84}, "mean_basin_volumes_Å3": {"Nb": 16.6, "Cu": 14.9, "Ga": 16.4, "Al": 10.8}}, "ground_state": {"method": "r²SCAN", "program": "our DFT code", "energy_above_hull_meV_per_atom": 29, "magnetic_order": "none"}, "run_times": {"this_property": ["Our DFT code, r²SCAN single point with Bader charges (4 atoms, 3,456 k-points): 25 s on 4 vCPUs (AMD EPYC)."]}}